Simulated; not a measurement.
{"material": "bilayer NiC₂N₂S₂", "family": "bilayers of layered halides, oxides and other crystals", "design": {"layer": "NiC2N2S2"}, "joint": "bilayer NiC₂N₂S₂", "method": "Two layers in vacuum, at 0 K, with their atoms and lattice relaxed in r²SCAN+rVV10 (PAW, 500 eV, and 700 eV for the lattice). They are also pressed up to 1.2 Å closer and relaxed again, and the lower minimum is kept. Stiffnesses are those between the layers' centres of mass, with each plane of atoms free to move as a whole, and that for shear is the mean of two directions. The parted layers keep the joint's lattice. Where a crystal has two unlike gaps that alternate, only one is calculated. Band gaps are found on a k-mesh, where any spin–orbit shift is r²SCAN's, and any shift to HSE06 is interpolated from a mesh that may be coarser. Energies and forces have no spin–orbit coupling or dipole correction. No other stacking, magnetic order or charge-density wave is sought.", "check_against_measurements": {"summary": "The gap was compared with those of 43 bulk crystals (Crystallography Open Database), 36 of them with halogens outermost. On the 40 that gave a value it was 0.02 Å too wide on average, and 0.11 Å off in a change between two of them, against 1.0 Å for predicting none. Only three had gaps under 2 Å, which came out about 0.16 Å too narrow, and without them the error is 0.09 Å against 0.46. All but one had at most 8 atoms in a layer's cell, as only half of the list does. The comparison leaves out hydroxides, which are unchecked, and five layers with pnictogens outermost that had been compared earlier, one of which was 1.1 Å wider than its bulk crystal. The stiffnesses were compared with 13 crystals' each, nearly all from a bulk crystal's elastic constants or vibrations, which needn't be a bilayer's. A change in the shear stiffness was off by a factor of 2.3, against 2.7 for predicting none, and one in the normal stiffness by a factor of 2.6, which is no better than predicting none. Without that same pnictogen the factors are 1.5 and 1.9. The work of separation is unchecked.", "properties": {"gap between the layers": {"bar": "met", "least_change_taken_as_resolved": "0.35 Å"}}, "failed": {"normal stiffness": "an error in a change of 0.96 in the logarithm, against a bar of 0.25 and 0.88 for predicting no change"}}, "start": "The layers began as they lie in a measured crystal, of space group 12 (the Crystallography Open Database's entry 4350775; Bassey et al., Inorganic Chemistry, 2020). Their gap began at 2.89 Å. Once relaxed, they were pressed 1.2 Å closer and relaxed again, which led to the same energy, within 0.002 J/m².", "spins": "The spins began parallel. In one layer as it began, they lower the cell's energy by 1.01 eV. The cell's moment is 4.00 μB.", "k_mesh": [16, 11], "values": {"normal_stiffness_GPa_per_nm": 48.6, "breathing_mode_per_cm": 42.0, "breathing_mode_share_of_rigid_motion": 0.99, "shear_stiffness_GPa_per_nm": 12.9, "shear_modes_per_cm": [15.8, 26.2], "gap_between_outermost_nuclei_angstrom": 2.766, "nearest_atoms": "S–C", "nearest_distance_angstrom": 3.58, "work_of_separation_J_per_m2": 0.228, "rigid_pull_angstrom_and_J_per_m2": [[-0.359, 0.0516], [-0.179, 0.0105], [0.001, 0.0], [0.181, 0.0072], [0.361, 0.0237], [0.541, 0.0443], [0.721, 0.0657], [0.901, 0.0861], [1.081, 0.1046]], "one_layer_as_it_lies_in_the_joint": {"method": "HSE06 without spin–orbit coupling", "band_gap_eV": 2.93}, "bilayer": {"method": "HSE06 without spin–orbit coupling", "band_gap_eV": 2.85}}, "structure_before_relaxing": {"lattice_angstrom": [[3.619, 0.0, 0.0], [-1.8095, 5.2535, 0.0], [0.0, 0.0, 25.92]], "symbols": ["Ni", "S", "S", "N", "N", "C", "C", "Ni", "S", "S", "N", "N", "C", "C"], "positions_angstrom": [[0.0, 0.0, 10.021], [0.0, 4.441, 11.516], [1.81, 0.812, 8.527], [0.0, 1.707, 11.02], [1.81, 3.546, 9.023], [0.0, 2.874, 11.247], [1.81, 2.38, 8.795], [0.0, 1.854, 15.899], [1.81, 1.042, 17.393], [1.81, 2.667, 14.404], [0.0, 3.561, 16.897], [0.0, 0.147, 14.9], [0.0, 4.728, 17.125], [1.81, 4.234, 14.673]], "layer": [0, 0, 0, 0, 0, 0, 0, 1, 1, 1, 1, 1, 1, 1]}, "structure": {"lattice_angstrom": [[3.6019, 0.0, 0.0], [-1.8009, 5.2025, 0.0], [0.0, 0.0, 25.92]], "symbols": ["Ni", "S", "S", "N", "N", "C", "C", "Ni", "S", "S", "N", "N", "C", "C"], "positions_angstrom": [[0.0, 0.079, 10.029], [0.0, 4.509, 11.577], [1.801, 0.853, 8.477], [0.0, 1.758, 11.018], [1.801, 3.603, 9.037], [0.0, 2.894, 11.271], [1.801, 2.466, 8.783], [0.0, 1.757, 15.89], [1.801, 0.983, 17.442], [1.801, 2.53, 14.342], [0.0, 3.436, 16.882], [0.0, 0.079, 14.901], [0.0, 4.572, 17.136], [1.801, 4.144, 14.648]], "layer": [0, 0, 0, 0, 0, 0, 0, 1, 1, 1, 1, 1, 1, 1]}, "run_times": ["r²SCAN+rVV10 single points, 2 runs (7 atoms): 11 to 24 s each on 16 vCPUs (AMD EPYC).", "r²SCAN+rVV10 relaxation of the lattice in the DFT code, 2 runs (14 atoms): 375 to 617 s each on 16 vCPUs (AMD EPYC).", "r²SCAN+rVV10 relaxation, 3 runs (7 to 14 atoms): 38 to 91 s each on 16 vCPUs (AMD EPYC).", "r²SCAN+rVV10 single points, 90 runs (14 atoms): 26 to 145 s each on 16 vCPUs (AMD EPYC, Intel Xeon).", "r²SCAN+rVV10 band edges, 4 runs (7 to 14 atoms): 13 to 45 s each on 16 vCPUs (AMD EPYC).", "HSE06 band edges, 2 runs (7 to 14 atoms): 208 to 596 s each on 16 vCPUs (AMD EPYC)."]}